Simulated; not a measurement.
{"formula": "SrNi2AsN", "space_group": "Cmcm", "property": "Bader charges", "method": {"name": "r²SCAN, with Bader's analysis of the density", "program": "our DFT code", "known_error": "In our tests on over 100 crystals, our DFT code's and VASP's mean charges of an element differed by 0.01 e in the median, and by about 0.3 e at most, in perchlorates, where our DFT code's match a calculation with all the electrons."}, "notes": ["A Bader charge is not an oxidation state: in a salt it's usually smaller, and in an alloy it also counts how the atoms share the space.", "Our own script averages the atoms' charges, and gives any maximum of the density on a bond between two like atoms of a non-metal or metalloid to those atoms.", "Electrons between the atoms, as in an electride, count as an atom's unless the density has a maximum there.", "The remaining notes are on the crystal's structure and ground state.", "r²SCAN can give a metal moments that are too large, or that the real one lacks, and can choose the wrong order."], "caution": "The crystal's structure or ground state is in some doubt; see the notes after the results.", "values": {"mean_charges_e": {"Sr": 1.42, "Ni": 0.28, "As": -0.66, "N": -1.32}, "mean_basin_volumes_Å3": {"Sr": 15.8, "Ni": 12.5, "As": 20.1, "N": 13.0}}, "structure": {"cell": {"a": 3.873, "b": 11.157, "c": 6.847}, "sites": [["Sr", "4c", 0, 0.4558, 0.25], ["Ni", "8f", 0, 0.1592, 0.0565], ["As", "4c", 0, 0.7304, 0.25], ["N", "4a", 0, 0, 0]], "relaxed_in": "r²SCAN", "starting_structure": "a calculated one from the Alexandria database"}, "ground_state": {"method": "r²SCAN", "program": "our DFT code", "energy_above_hull_meV_per_atom": 71, "magnetic_order": "antiferromagnetic"}, "notes_on_the_results": {"notes": ["The remaining notes are on the crystal's structure and ground state.", "In its magnetic order, a distortion shifts atoms by up to 0.01 Å, which is averaged out in the structure that is given."]}, "run_times": {"this_property": ["Our DFT code, r²SCAN single point with Bader charges (20 atoms, 400 k-points, spin-polarised): 85 s on 16 vCPUs (AMD EPYC)."]}}